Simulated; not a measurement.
{"formula": "CaMgSi2O6", "space_group": "C2/c", "property": "Seebeck coefficient against doping and temperature", "of": {"carriers": "holes"}, "method": {"name": "Boltzmann equation at a constant relaxation time, on r²SCAN's bands with spin–orbit coupling", "program": "The DFT code and BoltzTraP2 26.3.1"}, "notes": ["BoltzTraP2 interpolated the bands from 200 k-points that symmetry leaves distinct, and misses further points near the edges by about 2 meV.", "Each mass is that of one parabolic band with as many holes and the same conductivity or Seebeck coefficient.", "The values without an axis are for grains of all orientations side by side. In so low a symmetry the axes are the conductivity's principal ones, which are found anew at each doping and temperature.", "While one sign of carrier conducts, the coefficient depends on how the relaxation time changes with energy, and not on its length. The second set of values has scattering in proportion to the density of states, which in doped crystals missed measurements by more, nearly always falling short, and sometimes had the wrong sign.", "Doping only moves the Fermi level in the static crystal's bands, which is crude at 10²¹ per cm³. Phonon drag and polarons are left out, and whether the crystal can be so doped or so heated isn't calculated.", "The remaining notes are on the crystal's structure and ground state.", "The gap in r²SCAN is typically 20 to 30% too narrow, by our tests."], "caution": "Some of these results are doubtful; see the notes after them.", "values": {"net_doping_per_cm3": [1e+18, 1e+19, 1e+20, 1e+21], "seebeck_coefficient_microvolt_per_K": {"300 K": [707, 509, 313, 135], "600 K": [790, 592, 394, 201], "900 K": [831, 633, 435, 239]}, "seebeck_coefficient_with_scattering_by_density_of_states_microvolt_per_K": {"300 K": [639, 442, 248, 80], "600 K": [736, 538, 340, 152], "900 K": [790, 592, 394, 200]}, "seebeck_coefficient_by_axis_microvolt_per_K": {"best conducting": {"300 K": [703, 504, 309, 132], "600 K": [784, 585, 387, 194], "900 K": [821, 623, 425, 227]}, "second": {"300 K": [720, 522, 326, 149], "600 K": [810, 611, 414, 222], "900 K": [855, 657, 459, 263]}, "third": {"300 K": [721, 523, 325, 134], "600 K": [800, 602, 404, 211], "900 K": [853, 655, 457, 263]}}, "conductivity_over_relaxation_time_1e18_per_ohm_m_s": {"300 K": [0.0075, 0.075, 0.74, 6.3], "600 K": [0.0052, 0.052, 0.51, 4.6], "900 K": [0.0039, 0.039, 0.38, 3.6]}, "conductivity_over_relaxation_time_by_axis_1e18_per_ohm_m_s": {"best conducting": {"300 K": [0.017, 0.17, 1.7, 14], "600 K": [0.011, 0.11, 1.1, 9.9], "900 K": [0.008, 0.08, 0.8, 7.4]}, "second": {"300 K": [0.0036, 0.036, 0.35, 3.2], "600 K": [0.0028, 0.028, 0.28, 2.6], "900 K": [0.0023, 0.023, 0.23, 2.2]}, "third": {"300 K": [0.0021, 0.021, 0.21, 1.9], "600 K": [0.0015, 0.015, 0.15, 1.4], "900 K": [0.0012, 0.012, 0.12, 1.2]}}, "fermi_level_below_the_valence_band_top_eV": {"300 K": [-0.15, -0.09, -0.03, 0.05], "600 K": [-0.37, -0.25, -0.13, 0.0], "900 K": [-0.6, -0.42, -0.24, -0.06]}, "conductivity_mass_in_electron_masses": {"300 K": [3.7, 3.7, 3.8, 4.4], "600 K": [5.5, 5.5, 5.5, 6.1], "900 K": [7.3, 7.3, 7.3, 7.8]}, "seebeck_mass_in_electron_masses": {"300 K": [5.2, 5.2, 5.3, 5.3], "600 K": [5.0, 5.0, 5.0, 4.8], "900 K": [4.6, 4.6, 4.6, 4.4]}, "highest_power_factor_over_relaxation_time_1e10_W_per_m_K2_s": {"300 K": 12, "600 K": 19, "900 K": 20}, "doping_at_that_power_factor_per_cm3": {"300 K": 7e+20, "600 K": 1e+21, "900 K": 1e+21}, "seebeck_coefficient_at_that_power_factor_microvolt_per_K": {"300 K": 162, "600 K": 201, "900 K": 239}, "gap_of_these_bands_eV": 5.96}, "structure": {"cell": {"a": 9.759, "b": 8.907, "c": 5.26, "beta": 105.98}, "sites": [["Ca", "4e", 0, 0.1993, 0.25], ["Mg", "4e", 0, 0.5913, 0.25], ["Si", "8f", 0.2136, 0.0935, 0.7691], ["O", "8f", 0.1157, 0.4123, 0.1425], ["O", "8f", 0.1382, 0.2505, 0.6798], ["O", "8f", 0.1494, 0.0174, 0.0028]], "relaxed_in": "r²SCAN", "starting_structure": "a measured one from the Crystallography Open Database"}, "ground_state": {"method": "r²SCAN", "program": "dft", "energy_above_hull_meV_per_atom": 0, "magnetic_order": "none"}, "notes_on_the_results": {"notes": ["The bands have a gap of 5.96 eV, against a gap of 5.96 eV without spin–orbit coupling.", "Within 0.3 eV of their top, the valence bands have maxima at Γ (one valley) and at a point near k = (0.3, 0.67, −0.07) (4 valleys, 0.28 eV lower). Here k is in the reciprocal axes of the conventional cell. Valleys with a barrier of under 15 meV between them count as one.", "The highest power factor is sought among the dopings of 10¹⁷ to 10²¹ per cm³ that give the coefficient the carriers' own sign, and leave the Fermi level within 0.5 eV of the gap. At 600 and 900 K it is still rising at one of those limits.", "The remaining notes are on the crystal's structure and ground state.", "Learned potentials relaxed some other structures of this formula and put them higher, and DFT didn't calculate them, so one may still be lower."], "on_the_method": {"known_error": "In our only tests with gaps over 1 eV in r²SCAN, on three oxides and TiCoSb, whose gaps reach 2.2 eV, it fell short of all 14 measured coefficients, typically by a third."}}, "run_times": {"this_property": ["r²SCAN+SOC single point with band energies, 3 runs (20 atoms, 45 k-points): from 23 s (bands at 46 k-points) to 38 s (bands at 131 k-points) on 16 vCPUs (AMD EPYC), summing to 85 s.", "BoltzTraP2, band interpolation and Boltzmann transport (20 atoms, 12 bands, 200 irreducible k-points): 5 s on 4 vCPUs (Intel Xeon).", "BoltzTraP2, band interpolation and search for valleys (20 atoms, 12 bands, 200 irreducible k-points): 3 s on 4 vCPUs (Intel Xeon).", "Together these used 23 vCPU-minutes."]}}